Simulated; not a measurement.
{"step": "SiH2Cl2* → SiH2Cl* + Cl*", "covered_by": "F*, 25 in the cell, or 16.3 a nm²", "face": "NbSi₂(10-12)", "about": "Part of a network of reactions for the thermal atomic layer deposition of NbSi2 on itself. The slab was cut from the crystal at rev-vdW-DF2's lattice (a = 4.810, c = 6.607 Å), and is 7.6 Å thick, with its lowest 52% of atoms held and Si outermost. In rev-vdW-DF2 it had the lowest surface energy, by only 1 to 3%, of 24 endings of 6 low-index faces that aren't polar, each in its smallest cell, at chemical potentials midway between those of the film's equilibria with its two neighbouring solids. In rev-vdW-DF2's tests of this slab with Cl, CO and an adatom, a finer k-mesh than the energies' moved an energy of adsorption by up to 0.006 eV (0.5%), a wider cell (where the site was the same) by 0.01 eV (1.0%), and more held layers by 0.03 eV (2.5%), where the percentages are of those energies' mean size.", "method": "Plane-wave PAW DFT in our DFT code. rev-vdW-DF2 made the structures and vibrations, from starts that learned potentials proposed, and r²SCAN+rVV10, optB88-vdW and RPBE are single points on those structures. optB88-vdW is close kin to rev-vdW-DF2, so their agreement shows little. RPBE has no dispersion, so it binds large fragments too weakly, to the slab and to each other. A star marks what is adsorbed. Energies are electronic, with no zero-point energy unless they say so. PET-MAD ran with D3 dispersion. The slab is Nb27Si60, with its lowest 45 atoms held, in a cell of 1.53 nm² by 25 Å, with a dipole correction. Its k-mesh is 2×2 shifted for structures and 3×3 shifted for energies, which are extrapolated from a Gaussian smearing of 0.2 eV. Each energy had a search for lower electronic states. rev-vdW-DF2's also tested for a magnet, and the other methods have spin only where it found one. In a bond or a structure the slab's atoms are marked (s) and the layer's (l), and z is from the slab's highest atom under the layer alone. Atoms count as bonded within 1.22 times the sum of their covalent radii plus 0.1 Å, and hollows of different stacking aren't told apart. Wavenumbers are with the slab held still, so by the reduced mass the stretch of a bond to one of its atoms is too low, by up to about half where that atom is much the lighter. The layer is held still too, so the stretch of a heavy atom's bond to one of its light atoms can be several times too low. The layer's copies are spectators, and whatever the equation names is added to them. Every structure has that same count, which stay whole on the slab but are arranged anew, and its energy is taken against the layer alone, as its own search arranged it, which needn't be the lowest way. What is added can squeeze the spectators into the rest of a small cell, which can cost more than on a wide face at this coverage. Only a metal atom that is added, bare or in a complex, may bond to spectators, and not if one of its ligands is their like. Any other bond to one counts as another species, and so as another step. Whether such a layer would form, or last at a process's temperature, isn't tested here. Each reactant and product is at its lowest found, in a cell of its own with the whole layer. But SiH2Cl2* was sought by landing the free molecule, so a lower form may lie behind a barrier. A path may pass through such a form, and the values still count from the given one.", "the_layer_alone_in_rev-vdW-DF2": {"copies_by_their_bonds": {"F to 1 Si": 13, "F to 1 Nb and 1 Si": 10, "F to 2 Nb and 1 Si": 2}, "copies_under_a_slab_atom": 3, "it_rebuilds_the_face": "It moves atoms of the slab by up to about 1.6 Å."}, "search": "The learned potential PET-MAD began 36 scans and 80 guesses with the bonds half made, tried tops in 144 further arrangements of the spectators, and refined the lowest. Another search began from a low pose of SiH2Cl2* that DFT had relaxed. DFT tried only the lowest few paths, and a lower one may exist. Moves between sites, of the spectators too, are taken to be faster than the step.", "known_errors": ["Against 15 barriers of small molecules on Ru, Rh, Ir and NiAl, derived from measurements (three are those of functionals that match molecular beams, one of them RPBE), the mean absolute error was 0.41 eV (46% of the mean size) in rev-vdW-DF2, 0.50 (55%) in r²SCAN+rVV10, 0.35 (39%) in optB88-vdW and 0.16 (18%) in RPBE. On average rev-vdW-DF2 put the 7 from the gas 0.56 eV (77%) too low, the 5 splittings on the surface 0.29 eV (31%) too low and the 3 recombinations 0.28 eV (22%) too high. In rev-vdW-DF2, 29 differences between them of over 0.2 eV (0.87 on average) were 58% off, and 86% had the right sign. So rev-vdW-DF2 missed our pass mark (0.2 eV and 25%, with differences under 50% off and 85% right in sign). RPBE met it. Trends between faces are barely tested. No measured case had a halogen, a precursor or a large ligand, or was on Mo or a silicide.", "That check is of clean faces. Among spectators only two values were checked, water's binding among O on Ru and CO's barrier to burning among O on Rh (with 0.44 of a layer, against the measured 0.5), and the mean absolute error was 0.18 eV (20% of the mean size) in rev-vdW-DF2, 0.33 (37%) in r²SCAN+rVV10, 0.18 (21%) in optB88-vdW and 0.27 (30%) in RPBE. These are too few for a pass.", "A lower arrangement may exist. A fragment that is no step's reactant has seldom had such a start.", "Of 161 random states and tops on covered faces, a search twice as long from another seed found one lower by over 0.1 eV for 29 (18%), by 1.12 eV at most, and only a higher one for 25. It found one for 1 of the 2 that had none.", "In 14 random cases with no spin in the narrower cells, VASP's r²SCAN+rVV10 gave the saddles' heights over their two ends within 0.008 eV of this program's on average (1.0% of their mean size), and 0.04 eV at worst."], "outcome": "The top is a saddle that was converged on DFT's forces, with a negative curvature along its mode. DFT relaxations from its two sides gave the structures before and after it. Those could stop at 0.05 eV/Å, so either may be a shelf and no true minimum.", "top_above_the_reactants_eV": {"covered": {"r²SCAN+rVV10": 5.93, "optB88-vdW": 5.41, "RPBE": 6.07}, "clean": {"r²SCAN+rVV10": 0.19, "optB88-vdW": 0.26}}, "top_above_the_free_molecule_eV": {"covered": {"r²SCAN+rVV10": 5.53, "optB88-vdW": 4.88, "RPBE": 6.35, "signs": "agree"}, "clean": {"r²SCAN+rVV10": -0.74, "optB88-vdW": -0.53, "RPBE": 0.18}}, "top_above_the_products_eV": {"covered": {"r²SCAN+rVV10": 4.32, "optB88-vdW": 4.19, "RPBE": 4.13}, "clean": {"r²SCAN+rVV10": 0.99, "optB88-vdW": 0.89, "RPBE": 0.81}}, "reaction_energy_eV": {"covered": {"r²SCAN+rVV10": 1.62, "optB88-vdW": 1.22, "RPBE": 1.94, "signs": "agree"}, "clean": {"rev-vdW-DF2": -0.71, "r²SCAN+rVV10": -0.79, "optB88-vdW": -0.64, "RPBE": -0.6}}, "rise_of_the_top_from_the_clean_face_eV": {"r²SCAN+rVV10": 6.27, "optB88-vdW": 5.41, "RPBE": 6.16, "signs": "agree"}, "rates": {"about": "By transition-state theory, at kT/h over the highest in free energy of the top and the two sides, with no tunnelling, diffusion or count of equivalent paths. Where two fragments meet, a constant is per site, and is to be multiplied by both coverages. The adsorbate's atoms vibrate harmonically on a rigid slab, with imaginary modes and those under 50 cm⁻¹ raised to that, which understates the entropy of what is loosely bound. They leave out the layer's own vibrations and the entropy of its arrangements.", "°C": [200, 300, 400], "forward": {"rev-vdW-DF2_zero_point_change_to_the_top_eV": -0.02, "rev-vdW-DF2_prefactor_over_the_top_at_300_°C_per_s": "1.3e+12", "log10_rate_constant_per_s": {"rev-vdW-DF2": [-45.7, -35.6, -28.5], "r²SCAN+rVV10": [-50.9, -39.9, -32.1], "optB88-vdW": [-45.3, -35.3, -28.2], "RPBE": [-52.4, -41.1, -33.2], "range": [7.1, 5.0], "range_without_RPBE": [5.6, 4.6, 3.9]}}, "backward": {"rev-vdW-DF2_zero_point_change_to_the_top_eV": -0.01, "rev-vdW-DF2_prefactor_over_the_top_at_300_°C_per_s": "4.0e+12", "log10_rate_constant_per_s": {"rev-vdW-DF2": [-30.3, -22.8, -17.5], "r²SCAN+rVV10": [-33.2, -25.2, -19.6], "optB88-vdW": [-31.9, -24.1, -18.7], "RPBE": [-31.3, -23.6, -18.2], "range": [2.9, 2.4, 2.1], "range_without_RPBE": [2.9, 2.4, 2.1]}}, "from_the_gas": {"about": "Of an ideal gas that is trapped at every collision, and then either leaves or takes this step, on 15 sites a nm². It assumes a free way to where the path begins, which may be a ready hole in the layer, so the real chance may be orders of magnitude lower.", "collisions_per_site_and_s_at_10_Pa": [8000.0, 7300.0, 6700.0], "log10_chance_per_collision_if_the_way_in_is_free": {"rev-vdW-DF2": [-58.6, -49.0, -42.2], "r²SCAN+rVV10": [-63.5, -53.0, -45.7], "optB88-vdW": [-56.6, -47.4, -40.8], "RPBE": [-72.2, -60.2, -51.8], "range": [15.6, 12.8, 11.0], "range_without_RPBE": [6.9, 5.6, 4.9]}}}, "in_rev-vdW-DF2": {"apart": {"SiH2Cl2*": "no bond to the slab", "Cl*": "Cl to 1 Si", "SiH2Cl*": "Si to 1 Si"}, "along_the_path": {"before": {"eV_against_the_top_on_the_structures_mesh": -1.13, "parting_Cl1–Si2_Å": 2.03, "bonded": "H to 1 Si"}, "top": {"eV_against_the_top_on_the_structures_mesh": 0.0, "parting_Cl1–Si2_Å": 2.41, "bonded": "Cl to 1 Nb and 1 Si"}, "after": {"eV_against_the_top_on_the_structures_mesh": -1.36, "parting_Cl1–Si2_Å": 3.74, "bonded": "Cl to 1 Nb and 1 Si; Si to 1 Si"}}, "at_the_top": {"bonds_to_the_slab_Å": {"Cl1–Si(s)": [2.6], "Cl1–Nb(s)": [2.74]}, "own_bonds_Å": {"Cl1–Si2": 2.41, "Si2–H3": 1.48, "Si2–H4": 1.48, "Si2–Cl5": 2.03}, "bader_charge_e": 0.02, "bader_charges_e": {"Cl1": -0.59, "Si2": 2.48, "H3": -0.58, "H4": -0.59, "Cl5": -0.69}, "work_function_eV": {"the_layer_alone": 6.32, "with_it": 6.35}, "wavenumbers_cm-1": "216i 39 69 104 113 159 181 201 457 551 643 765 917 2198 2225", "to_the_nearest_spectators_Å": ["H3–F(l) 2.34", "Si2–F(l) 2.73", "Cl1–F(l) 2.85"], "structure_Å": "Cl1 0.00 0.00 0.86; Si2 0.53 -2.01 2.09; H3 0.20 -3.42 1.83; H4 -0.29 -1.43 3.18; Cl5 2.51 -1.83 2.51; Nb(s) -0.74 -0.16 -1.78; Si(s) -0.38 2.17 -0.51; F(l) -1.25 -4.71 0.52; F(l) -1.97 -2.29 1.03; F(l) -1.09 2.63 0.86"}}, "notes": ["SiH2Cl2* is bound differently on the clean face (Si to 2 Nb and 1 Si; H to 1 Nb (×2)), so the two faces' values are of unlike states.", "The two faces' tops are bound in unlike ways, so their difference includes a change of path.", "In RPBE the reactant lies above the free molecule at this structure, so barriers and rates from that state mean little there."], "doubts": ["Some of these results are doubtful; see the notes after them."], "notes_on_the_results": {"doubts": ["SiH2Cl2*, with the layer, moves an atom of the slab by about 1.95 Å, so it doesn't simply lie on the face as that was cut.", "On PET-MAD 25 of 112 starts of SiH2Cl2* broke up, so it may split where it reaches the slab, as most of those starts put it in a ready hole in the layer. Its state is only the lowest that stayed whole.", "In rev-vdW-DF2 1 of 3 starts of SiH2Cl2* on the clean face didn't stay as they were. The lowest of those became SiHCl2* + H*, 0.22 eV above the given state, which may be short-lived.", "Cl*, with the layer, moves an atom of the slab by about 1.63 Å, so it doesn't simply lie on the face as that was cut.", "SiH2Cl*, with the layer, moves an atom of the slab by about 1.59 Å, so it doesn't simply lie on the face as that was cut.", "The top, with the layer, moves an atom of the slab by about 1.79 Å, so it doesn't simply lie on the face as that was cut."]}, "run_times": ["a search for a fragment's layers with the learned potential PET-MAD (123 atoms): 4,929 s on 16 vCPUs (AMD EPYC).", "anneals by molecular dynamics, and relaxations with a learned potential, and not DFT (112 atoms): 161 s on one shared H100.", "relaxations with a learned potential, and not DFT (112 atoms): 2 s on one shared H100.", "rev-vdW-DF2 relaxation of a slab in our DFT code, 5 runs (112 atoms): 68 to 98 s each on 16 vCPUs (AMD EPYC).", "rev-vdW-DF2 single point on a slab in our DFT code, with a search for lower electronic states, 4 runs (112 to 117 atoms): 32 to 588 s each on 16 vCPUs (AMD EPYC, Intel Xeon).", "a search for a fragment's poses with the learned potential PET-MAD (92 atoms): 770 s on 16 vCPUs (AMD EPYC).", "a search for a step's saddles with the learned potential PET-MAD, 3 runs (92 to 117 atoms): 513 to 5,197 s each on 16 vCPUs (AMD EPYC, Intel Xeon).", "a search for a fragment's poses among spectators with the learned potential PET-MAD (117 atoms): 1,694 s on 16 vCPUs (AMD EPYC).", "rev-vdW-DF2 search for a saddle and its ends in our DFT code, with the learned potential PET-MAD choosing the steps (117 atoms): 533 s on 16 vCPUs (AMD EPYC).", "r²SCAN+rVV10 single point on a slab in our DFT code, with a search for lower electronic states, 2 runs (112 to 117 atoms): 146 to 176 s each on 16 vCPUs (AMD EPYC).", "optB88-vdW single point on a slab in our DFT code, with a search for lower electronic states, 2 runs (112 to 117 atoms): 81 to 174 s each on 16 vCPUs (Intel Xeon).", "RPBE single point on a slab in our DFT code, with a search for lower electronic states, 2 runs (112 to 117 atoms): 67 to 77 s each on 16 vCPUs (Intel Xeon).", "rev-vdW-DF2 force constants of an adsorbate by finite differences in our DFT code (117 atoms): 590 s on 16 vCPUs (AMD EPYC)."]}